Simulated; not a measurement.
{"subject": "Diffusion of N along the coincidence interface of Ir(111) with Al-terminated α-Al2O3(0001)", "series": ["Solutes and the host's own atoms diffusing along the coincidence interface of Ir(111) with Al-terminated α-Al2O3(0001), in which the moving element changes", "Diffusion of N along interfaces of Ir (fcc), in which the liner or cap changes"], "method": "Plane-wave PAW r²SCAN, at a cutoff of 570 eV, with no spin–orbit coupling, zero-point energy, tunnelling or entropy. The periodic cell has 152 sites and one defect, 9.4 Å from its images. Its size is fixed, as are the atoms at its second interface, 13.1 Å away through the Ir and 9.5 Å on the other side. The perfect crystal's cell has 108 sites, and meshes that are about as dense. A learned potential proposed the defect's forms and the hops between them, some of several atoms at once, from 4.5 Å into the Ir, where heights are negative, to 1.0 Å beyond the interface. The guest wasn't tried on the sites of the Al2O3 or inside that, where it may lie lower. An optimiser of ours then relaxed on r²SCAN's forces the forms that might be lowest, and the forms and saddles of the lowest routes, aiming at 0.03 eV/Å, on 6 k-points and with a Gaussian smearing of 0.25 eV. Those runs had no spin. Hops in which atoms pass from site to site in a ring round the cell were left out. Each relaxed hop was traced from end to end, in steps that move no atom by more than about 1 Å, so a short one may have no points but its ends and its top. No frequencies were calculated. Each energy is a single point on 36 k-points, with a search for lower electronic states, extrapolated from a smearing of 0.15 eV. There the program solves a few k-points and interpolates to the rest, and the search's trials take a coarser mesh. The other methods are such single points on r²SCAN's deciding structures, on 36 k-points, scaled to their own volume of Ir: PBEsol (510 eV, lengths × 0.9959) and RPBE (510 eV, lengths × 1.011). Lengths, charges and moments are r²SCAN's. A route is a chain of hops that carries N on without end, at least partly along the named direction, and its migration barrier is its highest point over that defect's lowest form. Each activation energy counts from the lowest state in its own cell, so where the interface binds the mover it can have a higher one than the crystal and still carry more. An activation energy adds the cost of forming that defect from the lowest state of N in the same cell, with the host's atoms taken from or given to the perfect crystal. N was made to travel only as an interstitial.", "known_errors": "In random cases without a gap, a second search, twice as hard and on another potential, changed the easiest direction's value by 0.03 eV on average (2% of the mean value), and by over 0.1 eV in 4 of 32, and the other direction's by 0.02 eV on average (1% of the mean value), and by over 0.1 eV in 3 of 32. In tests, mostly of metals' grain boundaries, a new search in a cell of about twice the area changed the easiest direction's value by 0.15 eV on average (8% of the mean value), and by over 0.1 eV in 7 of 12, and the other direction's by 0.13 eV on average (6% of the mean value), and by over 0.1 eV in 3 of 11. One ordered boundary or interface at 0 K isn't a real one, which is more disordered and has many routes.", "lab_check": "This sort missed its lab check, of activation energies along wires' interfaces. Differences between liners or caps were off by 0.39 eV, or 128% of their measured size. Real liners and caps are often amorphous, and ours are crystals.", "clean_interface": {"method": "r²SCAN", "surface_cells_of_wire_and_partner": [3, 1], "angle_between_their_shortest_lattice_vectors_deg": 30.0, "wire_strain_percent": 0, "partner_principal_strains_percent": [-1.1, -1.1], "wire_thickness_A": 13.1, "partner_thickness_A": 9.6, "wire_atoms_in_a_full_layer": 12, "wire_atoms_added_at_the_interface": 0, "wires_outer_layers": [{"atoms": 12, "spacing_from_the_partners_first_layer_A": 2.04}], "pairs_across_the_interface": {"Ir-Al": {"shortest_A": 2.61, "within_3.14_A": {"pairs_per_nm2": 15.6, "mean_A": 2.61}}, "Ir-O": {"shortest_A": 2.55}}, "work_of_separation_J_m2": 1.23, "work_of_parting_one_layer_within_the_wire_J_m2": 4.98, "found_by": "learned potentials' searches over translations and the number of the wire's atoms, with the lowest forms relaxed in r²SCAN. The orientation and termination were chosen, and the interface was kept sharp.", "works_between_the_materials": "They're of this form in a slab with the oxide's far face bare, since a second interface raises them."}, "in_the_perfect_crystal": [{"defect": "N on a site", "searched": {"PET-MAD": {"starts": 5, "forms": 1}, "r²SCAN": {"forms": 1}}, "forms": [{"form": "A", "N": {"neighbours_A": {"Ir": [1.96, 1.96, 1.96]}, "next_atom_beyond_those_A": 2.94, "Voronoi_volume_A3": 13.2, "from_the_nearest_Ir_site_A": 1.08, "Bader_charge_e": -0.76}, "over_the_lowest_form_eV": {"r²SCAN": 0.0}}], "lowest_form_over_the_lowest_state_of_N_here_eV": {"r²SCAN": 0.93, "PBEsol": 0.96, "RPBE": 0.81}}, {"defect": "N as an interstitial", "searched": {"PET-MAD": {"starts": 23, "forms": 2, "paths": 8}, "r²SCAN": {"forms": 2, "paths": 1}}, "forms": [{"form": "A", "N": {"neighbours_A": {"Ir": [1.9, 1.9, 1.9, 1.9]}, "next_atom_beyond_those_A": 3.2, "Voronoi_volume_A3": 10.3, "Bader_charge_e": -0.93}, "over_the_lowest_form_eV": {"r²SCAN": 0.0}}, {"form": "B", "N": {"neighbours_A": {"Ir": [2.04, 2.04, 2.04, 2.04, 2.04, 2.04]}, "next_atom_beyond_those_A": 3.37, "Voronoi_volume_A3": 8.5, "Bader_charge_e": -1.0}, "over_the_lowest_form_eV": {"r²SCAN": 1.35}}], "lowest_form_over_the_lowest_state_of_N_here_eV": {"r²SCAN": 0.0, "PBEsol": 0.0, "RPBE": 0.0}, "main_hops": [{"hop": 1, "between_forms": ["A", "B"], "atoms_that_move_A": [["N", 1.67]], "N_at_the_top": {"neighbours_A": {"Ir": [1.84, 1.84, 1.89]}, "next_atom_beyond_those_A": 2.37, "Voronoi_volume_A3": 9.4, "Bader_charge_e": -0.89}, "top_over_its_two_ends_eV": {"r²SCAN": [2.26, 0.91]}, "top_over_the_lowest_form_eV": {"r²SCAN": 2.26}}], "lowest_route_in_any_direction": {"hops_in_a_repeat": 2, "repeat_A": 2.72, "highest_hop": 1, "migration_barrier_eV": {"r²SCAN": 2.26, "PBEsol": 2.11, "RPBE": 2.01}}}], "at_the_interface": [{"defect": "N on a site", "searched": {"PET-MAD": {"starts": 20, "forms": 7}, "r²SCAN": {"forms": 1}}, "forms": [{"form": "A", "N": {"height_A": -1.15, "neighbours_A": {"Ir": [1.94, 1.95, 2.02]}, "next_atom_beyond_those_A": 2.88, "Voronoi_volume_A3": 13.5, "from_the_nearest_Ir_site_A": 0.96, "Bader_charge_e": -0.78}, "over_the_lowest_form_eV": {"r²SCAN": 0.0}}], "lowest_form_over_the_lowest_state_of_N_here_eV": {"r²SCAN": 0.89, "PBEsol": 0.66, "RPBE": 0.83}}, {"defect": "N as an interstitial", "searched": {"PET-MAD": {"starts": 70, "forms": 15, "paths": 76}, "r²SCAN": {"forms": 3, "paths": 2, "further_tops_looked_at": 1}}, "forms": [{"form": "A", "N": {"height_A": -0.34, "neighbours_A": {"Al": [1.82], "Ir": [1.91, 1.91, 1.91]}, "next_atom_beyond_those_A": 2.62, "Voronoi_volume_A3": 9.9, "Bader_charge_e": -1.16}, "over_the_lowest_form_eV": {"r²SCAN": 0.0}}, {"form": "B", "N": {"height_A": -0.4, "neighbours_A": {"Ir": [1.89, 1.9, 1.9], "Al": [2.06]}, "next_atom_beyond_those_A": 2.6, "Voronoi_volume_A3": 10.1, "Bader_charge_e": -1.05}, "over_the_lowest_form_eV": {"r²SCAN": 0.18}}, {"form": "C", "N": {"height_A": -0.23, "neighbours_A": {"Ir": [1.9, 1.9, 1.9]}, "next_atom_beyond_those_A": 2.54, "Voronoi_volume_A3": 10.5, "Bader_charge_e": -0.79}, "over_the_lowest_form_eV": {"r²SCAN": 0.33}}], "lowest_form_over_the_lowest_state_of_N_here_eV": {"r²SCAN": 0.0, "PBEsol": 0.0, "RPBE": 0.0}, "main_hops": [{"hop": 1, "between_forms": ["A", "B"], "atoms_that_move_A": [["N", 1.54]], "N_at_the_top": {"height_A": -0.28, "neighbours_A": {"Ir": [1.83, 1.84], "Al": [1.84]}, "next_atom_beyond_those_A": 2.39, "Voronoi_volume_A3": 9.9, "Bader_charge_e": -1.11}, "top_over_its_two_ends_eV": {"r²SCAN": [1.15, 0.97]}, "top_over_the_lowest_form_eV": {"r²SCAN": 1.15}}, {"hop": 2, "between_forms": ["B", "C"], "atoms_that_move_A": [["N", 1.59]], "N_at_the_top": {"height_A": -0.2, "neighbours_A": {"Ir": [1.82, 1.82]}, "next_atom_beyond_those_A": 2.39, "Voronoi_volume_A3": 10.4, "Bader_charge_e": -0.82}, "top_over_its_two_ends_eV": {"r²SCAN": [1.24, 1.08]}, "top_over_the_lowest_form_eV": {"r²SCAN": 1.42}}], "lowest_route_along_[-101]": {"hops_in_a_repeat": 4, "repeat_A": {"[-101]": 4.08, "[1-21]": 2.35}, "highest_hop": 2, "migration_barrier_eV": {"r²SCAN": 1.42, "PBEsol": 1.19, "RPBE": 1.3}}, "lowest_route_along_[1-21]": {"hops_in_a_repeat": 4, "repeat_A": {"[-101]": 4.08, "[1-21]": 2.35}, "highest_hop": 2, "migration_barrier_eV": {"r²SCAN": 1.42, "PBEsol": 1.19, "RPBE": 1.3}}}], "result": {"in the perfect crystal": {"carried_in_r²SCAN_by": "N as an interstitial", "activation_energy_eV": {"r²SCAN": 2.26, "PBEsol": 2.11, "RPBE": 2.01}}, "along [-101]": {"carried_in_r²SCAN_by": "N as an interstitial", "activation_energy_eV": {"r²SCAN": 1.42, "PBEsol": 1.19, "RPBE": 1.3}}, "along [1-21]": {"carried_in_r²SCAN_by": "N as an interstitial", "activation_energy_eV": {"r²SCAN": 1.42, "PBEsol": 1.19, "RPBE": 1.3}}, "segregation_energy_eV_negative_if_bound": {"r²SCAN": -1.2, "PBEsol": -1.09, "RPBE": -1.27}, "easiest_top_over_the_lowest_state_in_the_perfect_crystal_eV": {"r²SCAN": 0.22, "PBEsol": 0.11, "RPBE": 0.02}, "easiest_direction_less_the_perfect_crystal_eV": {"r²SCAN": -0.85, "PBEsol": -0.91, "RPBE": -0.71}, "agreement": "The methods agree on the sign. In r²SCAN, PBEsol and RPBE the activation energy is lower along the interface. They span 0.20 eV, or 22% of the largest.", "with_the_segregation_energy_counted": {"about": "That difference plus the segregation energy is the change in the activation energy of the flux of N, while it's dilute and in equilibrium with the perfect crystal. A strongly bound one soon fills its sites, and then gains less.", "easiest_direction_less_the_perfect_crystal_eV": {"r²SCAN": -2.04, "PBEsol": -2.0, "RPBE": -1.98}, "agreement": "The methods agree on the sign. In r²SCAN, PBEsol and RPBE that flux has a lower activation energy along the interface. They span 0.06 eV, or 3% of the largest."}, "log10_rates": {"about": "The common logarithm of (kT/h) exp(−E/kT), per second, with that activation energy as E. The prefactor is assumed, and entropies and correlation are left out, so it may be off by a few powers of ten.", "at_100_C": {"easiest direction": {"r²SCAN": -6.3, "PBEsol": -3.2, "RPBE": -4.7, "spread": 3.1}, "perfect crystal": {"r²SCAN": -17.6, "PBEsol": -15.6, "RPBE": -14.3, "spread": 3.3}}, "at_400_C": {"easiest direction": {"r²SCAN": 2.5, "PBEsol": 4.2, "RPBE": 3.4, "spread": 1.7}, "perfect crystal": {"r²SCAN": -3.8, "PBEsol": -2.7, "RPBE": -1.9, "spread": 1.9}}}}, "structures": {"of": "N as an interstitial, at the interface, relaxed in r²SCAN", "cell_A": [[8.1561, 4.7089, 0.0], [-8.1561, 4.7089, 0.0], [0.0, 0.0, 22.6307]], "interface_at_z_A": 11.32, "symbols": "Ir Ir Ir O O O Al Ir Ir Ir O O O Al Ir Ir Ir O O O Al Ir Ir Ir O O O Al Ir Ir Ir Ir Ir Ir Ir Ir Ir Ir Ir Ir Ir Ir Ir Al O O O Al Al O O O Al Al O O O Al Al Ir Ir Ir Ir Ir Ir Ir Ir Ir Ir Ir Ir Ir Ir Ir Al O O O Al Al O O O Al Al O O O Al Al Ir Ir Ir Ir Ir Ir Ir Ir Ir Ir Ir Ir Ir Ir Ir Al O O O Al Al O O O Al Al O O O Al Al Ir Ir Ir Ir Ir Ir Ir Ir Ir Ir Ir Ir Ir Ir Ir Al O O O Al Al O O O Al Al O O O Al Al N", "lowest_form_A": [[0.06, 3.17, 21.89], [2.72, 3.08, 21.89], [1.31, 0.82, 21.89], [1.31, 0.86, 19.34], [2.68, 3.06, 19.34], [0.09, 3.15, 19.34], [-1.36, 2.36, 19.86], [-4.02, 5.52, 21.89], [-1.36, 5.43, 21.89], [-2.77, 3.17, 21.89], [-2.77, 3.21, 19.34], [-1.4, 5.41, 19.34], [-3.99, 5.5, 19.34], [-5.44, 4.71, 19.86], [4.14, 5.52, 21.89], [6.8, 5.43, 21.89], [5.38, 3.17, 21.89], [5.38, 3.21, 19.34], [6.76, 5.41, 19.34], [4.17, 5.5, 19.34], [2.72, 4.71, 19.86], [0.06, 7.88, 21.89], [2.72, 7.78, 21.89], [1.31, 5.53, 21.89], [1.31, 5.57, 19.34], [2.68, 7.77, 19.34], [0.09, 7.86, 19.34], [-1.36, 7.06, 19.86], [1.36, 2.35, 1.46], [0.0, -0.0, 1.46], [-1.36, 2.35, 1.42], [-1.36, 3.92, 3.63], [-2.72, 1.57, 3.63], [0.0, 1.57, 3.63], [-0.0, 3.14, 5.86], [-1.35, 0.79, 5.86], [1.36, 0.78, 5.86], [1.35, 2.36, 8.02], [0.0, -0.0, 8.08], [-1.36, 2.35, 8.04], [2.58, 1.48, 10.17], [1.38, 3.91, 10.24], [-0.02, 1.62, 10.27], [-0.01, -0.0, 12.36], [1.43, 3.85, 12.87], [0.03, 1.64, 12.87], [2.59, 1.55, 12.97], [-1.36, 2.35, 13.76], [1.34, 2.34, 14.06], [-1.37, 0.9, 15.02], [-0.09, 3.08, 15.02], [-2.62, 3.09, 15.02], [-0.01, -0.01, 15.87], [-1.36, 2.36, 16.35], [0.0, 1.46, 17.21], [2.81, 1.63, 17.22], [1.27, 3.98, 17.2], [1.36, 2.36, 18.18], [0.0, 0.0, 18.44], [-2.72, 4.71, 1.46], [-4.08, 2.35, 1.46], [-5.44, 4.71, 1.42], [-5.44, 6.28, 3.63], [-6.79, 3.92, 3.63], [-4.08, 3.92, 3.63], [-4.08, 5.49, 5.85], [-5.44, 3.13, 5.86], [-2.72, 3.13, 5.86], [-2.72, 4.7, 8.02], [-4.08, 2.35, 8.08], [-5.43, 4.7, 8.02], [-1.39, 3.88, 10.27], [-2.57, 6.19, 10.17], [-4.07, 3.94, 10.24], [-4.07, 2.37, 12.36], [-2.63, 6.17, 12.97], [-4.04, 4.02, 12.87], [-1.44, 3.91, 12.87], [-5.45, 4.69, 13.79], [-2.7, 4.7, 14.06], [-5.45, 3.25, 15.02], [-4.17, 5.44, 15.04], [-6.71, 5.43, 15.05], [-4.08, 2.37, 15.87], [-5.45, 4.71, 16.36], [-4.07, 3.82, 17.2], [-1.26, 3.98, 17.21], [-2.82, 6.33, 17.22], [-2.72, 4.71, 18.18], [-4.08, 2.36, 18.44], [5.44, 4.71, 1.46], [4.08, 2.35, 1.46], [2.72, 4.71, 1.42], [2.72, 6.27, 3.63], [1.36, 3.92, 3.63], [4.08, 3.92, 3.63], [4.08, 5.5, 5.86], [2.72, 3.14, 5.85], [5.45, 3.14, 5.85], [5.45, 4.71, 8.02], [4.08, 2.35, 8.02], [2.71, 4.71, 8.02], [6.78, 3.92, 10.24], [5.49, 6.27, 10.27], [4.08, 4.09, 10.17], [4.08, 2.35, 12.79], [5.49, 6.22, 12.87], [4.13, 4.05, 12.97], [6.7, 3.9, 12.87], [2.71, 4.73, 13.79], [5.44, 4.73, 14.06], [2.72, 3.24, 15.04], [3.98, 5.45, 15.05], [1.46, 5.45, 15.02], [4.08, 2.36, 15.91], [2.73, 4.72, 16.36], [4.08, 3.82, 17.22], [6.89, 3.98, 17.2], [5.34, 6.33, 17.21], [5.44, 4.71, 18.18], [4.08, 2.36, 18.45], [1.36, 7.06, 1.46], [0.0, 4.71, 1.46], [-1.36, 7.06, 1.42], [-1.36, 8.63, 3.63], [-2.72, 6.28, 3.63], [-0.0, 6.28, 3.63], [0.01, 7.85, 5.86], [-1.35, 5.49, 5.86], [1.36, 5.5, 5.86], [1.36, 7.06, 8.04], [0.0, 4.71, 8.08], [-1.35, 7.07, 8.02], [2.67, 6.28, 10.27], [1.39, 8.59, 10.27], [0.03, 6.32, 10.27], [0.01, 4.7, 12.36], [1.4, 8.56, 12.87], [0.05, 6.35, 12.87], [2.64, 6.28, 12.87], [-1.33, 7.06, 13.79], [1.36, 7.06, 14.03], [-1.35, 5.6, 15.05], [-0.09, 7.78, 15.02], [-2.62, 7.8, 15.04], [0.01, 4.7, 15.87], [-1.36, 7.05, 16.36], [0.01, 6.17, 17.21], [2.81, 6.34, 17.21], [1.26, 8.68, 17.21], [1.36, 7.06, 18.18], [0.0, 4.71, 18.44], [-4.08, 7.06, 10.97]], "top_of_the_easiest_route_A": [[0.06, 3.17, 21.89], [2.72, 3.08, 21.89], [1.31, 0.82, 21.89], [1.31, 0.86, 19.34], [2.68, 3.06, 19.34], [0.09, 3.15, 19.34], [-1.36, 2.36, 19.86], [-4.02, 5.52, 21.89], [-1.36, 5.43, 21.89], [-2.77, 3.17, 21.89], [-2.77, 3.21, 19.34], [-1.4, 5.41, 19.34], [-3.99, 5.5, 19.34], [-5.44, 4.71, 19.86], [4.14, 5.52, 21.89], [6.8, 5.43, 21.89], [5.38, 3.17, 21.89], [5.38, 3.21, 19.34], [6.76, 5.41, 19.34], [4.17, 5.5, 19.34], [2.72, 4.71, 19.86], [0.06, 7.88, 21.89], [2.72, 7.78, 21.89], [1.31, 5.53, 21.89], [1.31, 5.57, 19.34], [2.68, 7.77, 19.34], [0.09, 7.86, 19.34], [-1.36, 7.06, 19.86], [1.37, 2.35, 1.46], [0.0, -0.0, 1.46], [-1.35, 2.35, 1.43], [-1.35, 3.92, 3.64], [-2.71, 1.57, 3.64], [0.01, 1.56, 3.63], [0.01, 3.12, 5.85], [-1.35, 0.78, 5.86], [1.38, 0.78, 5.86], [1.38, 2.34, 8.06], [0.03, 0.0, 8.04], [-1.34, 2.35, 8.06], [2.71, 1.53, 10.29], [1.44, 3.86, 10.3], [0.03, 1.63, 10.3], [-0.06, -0.03, 12.4], [1.43, 3.85, 12.82], [0.03, 1.65, 12.82], [2.64, 1.56, 12.81], [-1.36, 2.37, 13.75], [1.36, 2.36, 14.0], [-1.37, 0.94, 15.05], [-0.09, 3.1, 14.98], [-2.63, 3.1, 15.0], [-0.0, 0.02, 15.87], [-1.36, 2.36, 16.34], [0.01, 1.47, 17.2], [2.8, 1.63, 17.19], [1.26, 3.97, 17.21], [1.36, 2.36, 18.17], [0.0, 0.0, 18.44], [-2.72, 4.7, 1.46], [-4.07, 2.35, 1.46], [-5.43, 4.71, 1.42], [-5.42, 6.27, 3.64], [-6.79, 3.92, 3.63], [-4.07, 3.92, 3.64], [-4.07, 5.49, 5.88], [-5.42, 3.14, 5.86], [-2.71, 3.14, 5.87], [-2.7, 4.71, 8.05], [-4.06, 2.35, 8.08], [-5.43, 4.7, 8.06], [-1.38, 3.88, 10.27], [-2.69, 6.25, 10.28], [-4.05, 3.97, 10.27], [-4.1, 2.35, 12.38], [-2.65, 6.22, 12.9], [-4.04, 4.01, 12.84], [-1.45, 3.92, 12.83], [-5.45, 4.71, 13.74], [-2.72, 4.72, 14.03], [-5.44, 3.26, 15.01], [-4.19, 5.44, 15.0], [-6.71, 5.45, 14.98], [-4.07, 2.36, 15.86], [-5.44, 4.71, 16.33], [-4.07, 3.82, 17.2], [-1.27, 3.98, 17.2], [-2.83, 6.32, 17.22], [-2.72, 4.71, 18.17], [-4.08, 2.36, 18.44], [5.44, 4.71, 1.46], [4.08, 2.35, 1.46], [2.72, 4.7, 1.43], [2.73, 6.28, 3.63], [1.37, 3.92, 3.63], [4.09, 3.92, 3.64], [4.07, 5.5, 5.84], [2.73, 3.13, 5.87], [5.44, 3.14, 5.85], [5.43, 4.71, 8.0], [4.1, 2.34, 8.1], [2.73, 4.7, 8.04], [6.73, 4.07, 10.14], [5.46, 6.3, 10.28], [4.09, 3.96, 10.24], [4.11, 2.38, 12.37], [5.48, 6.22, 12.87], [4.13, 4.02, 12.88], [6.72, 3.97, 13.1], [2.72, 4.71, 13.77], [5.43, 4.72, 14.1], [2.71, 3.24, 15.0], [3.99, 5.44, 15.04], [1.49, 5.43, 15.07], [4.06, 2.35, 15.87], [2.71, 4.71, 16.36], [4.07, 3.82, 17.21], [6.88, 3.99, 17.22], [5.34, 6.34, 17.2], [5.43, 4.71, 18.18], [4.08, 2.36, 18.44], [1.36, 7.06, 1.47], [0.01, 4.7, 1.46], [-1.36, 7.06, 1.43], [-1.35, 8.63, 3.63], [-2.71, 6.28, 3.64], [0.01, 6.27, 3.64], [0.01, 7.84, 5.86], [-1.35, 5.47, 5.86], [1.37, 5.48, 5.86], [1.38, 7.07, 8.01], [0.01, 4.67, 8.03], [-1.34, 7.06, 8.0], [2.75, 6.25, 10.24], [1.45, 8.6, 10.3], [0.14, 6.13, 10.16], [0.01, 4.76, 12.39], [1.4, 8.55, 12.84], [0.06, 6.28, 13.13], [2.62, 6.28, 12.91], [-1.36, 7.08, 13.86], [1.36, 7.05, 14.1], [-1.41, 5.6, 15.08], [-0.08, 7.79, 15.11], [-2.64, 7.8, 15.08], [-0.0, 4.71, 15.86], [-1.37, 7.07, 16.39], [0.01, 6.17, 17.22], [2.81, 6.35, 17.21], [1.27, 8.7, 17.21], [1.36, 7.07, 18.17], [0.0, 4.71, 18.44], [-0.66, 7.45, 11.12]]}, "run_times": ["search for forms and paths on the learned potential PET-MAD, 11 runs (108 to 153 atoms): 2 to 517 s each on 8 vCPUs (AMD EPYC, Intel Xeon).", "search for forms and paths on the learned potential PET-MAD (153 atoms): 1,417 s on 16 vCPUs (AMD EPYC).", "force constants on the learned potential PET-MAD, from which DFT's optimiser starts, 4 runs (152 to 153 atoms): 43 to 80 s each on 8 vCPUs (Intel Xeon).", "r²SCAN relaxations of forms, paths and saddles in the DFT code, 4 runs (152 to 153 atoms): 22 to 56 s each on one H100.", "r²SCAN single point, with a search for lower electronic states, in the DFT code, 10 runs (108 to 153 atoms): 39 to 56 s each on one H100.", "PBEsol stresses of the perfect crystal, for its lattice, in the DFT code (1 atoms): 5 s on 16 vCPUs (AMD EPYC).", "PBEsol single point, with a search for lower electronic states, in the DFT code, 6 runs (108 to 153 atoms): 22 to 27 s each on one H100.", "RPBE stresses of the perfect crystal, for its lattice, in the DFT code (1 atoms): 5 s on 16 vCPUs (AMD EPYC).", "RPBE single point, with a search for lower electronic states, in the DFT code, 6 runs (108 to 153 atoms): 23 to 31 s each on one H100.", "r²SCAN single point, with a search for lower electronic states, in the DFT code, 2 runs (108 to 152 atoms): 49 to 50 s each on one H200.", "PBEsol single point, with a search for lower electronic states, in the DFT code, 2 runs (108 to 152 atoms): 22 to 23 s each on one H200.", "RPBE single point, with a search for lower electronic states, in the DFT code, 2 runs (108 to 152 atoms): 22 to 24 s each on one H200.", "r²SCAN relaxations of forms, paths and saddles in the DFT code, 4 runs (108 to 109 atoms): 293 to 2,140 s each on 8 vCPUs (AMD EPYC, Intel Xeon)."]}